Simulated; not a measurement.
{"formula": "U2ScB6C3", "space_group": "P6/mmm", "property": "plasma frequency and Fermi velocity", "method": {"name": "r²SCAN", "program": "The DFT code and BoltzTraP2 26.3.1", "known_error": "In our tests on 28 metals, its plasma frequencies missed the measured ones by 13% in the median and were mostly too high, most of all in the magnets Fe and FeSn, at 1.7 and 2.6 times the measured."}, "notes": ["BoltzTraP2 interpolated the bands from 390 irreducible k-points. The sums over the Fermi surface are at 300 K, without spin–orbit coupling, averaged over magnetic domains. The plasma frequency is Drude's, unscreened. All electrons are taken to have one mean free path λ, which isn't calculated. Correlations that make electrons heavier are left out.", "In reality an actinide's 5f bands are much changed by spin–orbit coupling and by correlation, which are left out, so these figures are only a rough guide wherever those bands reach the Fermi level.", "These are the figures of the magnetic order that is given, and can change much with that order.", "The remaining notes are on the crystal's structure and ground state.", "A partly filled 5f shell has several states in r²SCAN, and a calculation can end in one that is up to 0.1 eV per atom above the lowest, with another gap and another ranking of the magnetic orders. In our tests, r²SCAN's volumes for metals with moments on uranium ran from 4% too small to 7% too large. In our tests against measurement, r²SCAN bound uranium's carbides too weakly, by 0.05 to 0.3 eV per atom, and most where they have least carbon.", "DFT can miss strong correlation in the 5f bands of uranium, so the real states at the Fermi level may be quite different.", "r²SCAN can give a metal moments that are too large, or that the real one lacks, and can choose the wrong order."], "caution": "The crystal's structure or ground state is in some doubt; see the notes after the results.", "structure": {"cell": {"a": 6.527, "c": 3.431}, "sites": [["U", "2c", "1/3", "2/3", 0], ["Sc", "1a", 0, 0, 0], ["B", "6k", 0.2721, 0, 0.5], ["C", "3g", 0.5, 0, 0.5]], "relaxed_in": "r²SCAN", "starting_structure": "a calculated one from the Open Quantum Materials Database"}, "values": {"plasma_frequency_eV": 2.14, "rms_fermi_velocity_1e5_m_per_s": 2.1, "resistivity_times_mean_free_path_1e-16_ohm_m2": 25.8, "lowest_plasma_frequency_eV": 2.13, "highest_plasma_frequency_eV": 2.16, "resistivity_times_mean_free_path_along_best_axis_1e-16_ohm_m2": 23.2, "resistivity_times_mean_free_path_along_worst_axis_1e-16_ohm_m2": 27.3}, "ground_state": {"method": "r²SCAN", "program": "dft", "energy_above_hull_meV_per_atom": 0, "magnetic_order": "antiferromagnetic"}, "notes_on_the_results": {"notes": ["The plasma frequency is 2.13 eV in the ab plane and 2.16 along c, with a root mean square of 2.14. On their own k-mesh, these sums have 0.42 states per eV and atom at the Fermi level.", "The resistivity times λ is 27.3 × 10⁻¹⁶ Ω m² in the ab plane and 23.2 along c, with a harmonic mean of 25.8.", "The remaining notes are on the crystal's structure and ground state.", "The ground state's moments on uranium are the spins alone, without the orbital moments that spin–orbit coupling brings. The real moments on uranium, and their order, may be quite different, and in many such metals they vanish."]}, "run_times": {"this_property": ["r²SCAN single point with band energies, 5 runs (24 atoms, 360 k-points, spin-polarised): from 54 s (bands at 66 k-points) to 1.7 min (bands at 390 k-points) on 16 vCPUs (AMD EPYC), summing to 5.9 min.", "BoltzTraP2, band interpolation and Boltzmann transport, 3 runs (24 atoms, 22 bands): from 5 s (66 irreducible k-points) to 5 s (390 irreducible k-points) on 4 vCPUs (AMD EPYC), summing to 15 s.", "Together these used 96 vCPU-minutes."]}}